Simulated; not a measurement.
{"formula": "RbNbI6", "space_group": "C2/c", "property": "relaxed structure and formation energy", "method": {"name": "r²SCAN+rVV10", "program": "dft"}, "notes": ["A learned potential took the relaxation's first steps, and DFT finished it. No distortion of lower symmetry was looked for, except any that an order of spins or orbitals brings, so the crystal may be unstable against one.", "The values with spin–orbit coupling rest on a further run, with no atom moved. All the others leave it out.", "The hull is built from a list of measured and predicted phases of these elements, in the same method. Most of those were relaxed by a learned potential and then loosely by DFT, which in a few left the potential's cell as it was.", "In our tests the cohesive energies of 22 transition metals missed by 0.4 eV per atom on average, and a compound carries its elements' errors in proportion.", "A label such as I1 counts that element's sites, in the structure's order.", "The formation energy is relative to bcc Rb, bcc Nb and solid I₂.", "Our list of phases has no other structure of this formula, so none was compared.", "With spin–orbit coupling a gap in r²SCAN+rVV10 is usually too narrow, so it needn't be nearer the real one than the gap without."], "caution": "Some of these results are doubtful; see the notes after them.", "structure": {"cell": {"a": 13.401, "b": 7.042, "c": 13.579, "beta": 101.6}, "sites": [["Rb", "4e", 0, 0.0725, 0.25], ["Nb", "4c", 0.25, 0.25, 0], ["I", "8f", 0.0714, 0.4086, 0.894], ["I", "8f", 0.1446, 0.074, 0.531], ["I", "8f", 0.2118, 0.405, 0.176]], "relaxed_in": "r²SCAN+rVV10", "before_relaxation": {"source": "a guess, made by putting other elements into another crystal's structure, and relaxing or resizing it with learned potentials", "space_group": "C2/c", "cell": {"a": 13.55, "b": 7.205, "c": 13.702, "beta": 101.46}, "sites": [["Rb", "4e", 0, 0.0586, 0.25], ["Nb", "4c", 0.25, 0.25, 0], ["I", "8f", 0.0739, 0.4072, 0.8953], ["I", "8f", 0.1456, 0.0671, 0.5314], ["I", "8f", 0.2134, 0.4041, 0.1747]]}}, "values": {"formation_energy_eV_per_atom": -0.828, "energy_above_hull_meV_per_atom": 0, "cohesive_energy_eV_per_atom": 2.87, "band_gap_eV": 0.68, "gap_is_direct": true, "least_direct_gap_eV": 0.68, "density_g_per_cm3": 4.97, "volume_Å3_per_atom": 39.23, "magnetic_order": "none", "formation_energy_with_spin_orbit_eV_per_atom": -0.818, "band_gap_with_spin_orbit_eV": 0.43, "least_direct_gap_with_spin_orbit_eV": 0.43, "dimensions_of_bonding": 3, "is_polar": false, "nearest_neighbours_Å": {"Nb–I": 2.76, "Rb–I": 3.92}, "neighbours": {"Rb": "12 I at 3.92 to 4.16 Å [RbI₁₂ anticuboctahedron]", "Nb": "6 I (2 at 2.76 and 4 at 2.77 Å) [NbI₆ octahedron]", "I1": "1 Nb at 2.77 Å and 2 Rb at 3.93 and 4.16 Å", "I2": "1 Nb at 2.76 Å and 2 Rb at 3.92 and 4.00 Å", "I3": "1 Nb at 2.77 Å and 2 Rb at 3.96 and 3.97 Å"}, "lowest_mixture_of_other_formulas": [{"formula": "RbNb2I11", "space_group": "P-1", "share_of_atoms": 0.656, "formation_energy_eV_per_atom": -0.698, "structure_is_by_analogy": true}, {"formula": "Rb2NbI6", "space_group": "C2/m", "share_of_atoms": 0.281, "formation_energy_eV_per_atom": -1.103, "structure_is_by_analogy": true}, {"formula": "RbI3", "space_group": "Pnma", "share_of_atoms": 0.062, "formation_energy_eV_per_atom": -0.905, "structure_is_from": "the Materials Project"}], "energy_above_that_mixture_meV_per_atom": -3}, "notes_on_the_results": {"notes": ["With a gap as narrow as this crystal's, r²SCAN+rVV10 can put the wrong valley lowest, as it does in Ge.", "No moments survive from a start with parallel spins.", "The band gap is direct, at Γ.", "At its size, the gap in r²SCAN+rVV10 is typically 20 to 40% too narrow, by our tests, and can be under half the real one."], "on_the_method": {"known_error": "On compounds with a large volume per atom in our tests, it missed measured formation enthalpies by 0.06 eV per atom and volumes by 1.7% on average. Its competing phases and elements may have used any of our builds. Put on one zero, their energies agreed within 0.13 meV per atom in nine of ten, but about one magnetic run in fifty ended in another state."}}, "run_times": {"relaxation_and_ground_state": ["The learned potential PET-MAD, first guess at the structure, which DFT may not use (16 atoms): 12 s on 4 vCPUs (AMD EPYC).", "r²SCAN+rVV10 single point, 2 runs (16 atoms): 7 s (16 k-points, spin-polarised) and 11 s (120 k-points) on 16 vCPUs (AMD EPYC).", "r²SCAN+rVV10 single point (16 atoms, 24 k-points): 26 s on 4 vCPUs (Intel Xeon).", "r²SCAN+rVV10 relaxation, 2 runs (16 atoms): 24 s (32 k-points, 6 steps) and 39 s (72 k-points, 2 steps) on 16 vCPUs (Intel Xeon).", "r²SCAN+rVV10 single point with band energies, 2 runs (16 atoms, 50 k-points): 25 s (bands at 27 k-points) and 43 s (bands at 86 k-points) on 16 vCPUs (Intel Xeon).", "r²SCAN+rVV10+SOC single point with band energies, 2 runs (16 atoms, 24 k-points): 30 s (bands at 9 k-points) and 81 s (with a search for the band edges over many further k-points) on 16 vCPUs (Intel Xeon).", "Together these used 72 vCPU-minutes."]}}